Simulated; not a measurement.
{"formula": "CsSr2PuO5", "space_group": "Immm", "property": "relaxed structure and formation energy", "method": {"name": "r²SCAN+U (U = 1 eV on Pu)", "program": "dft", "known_error": "On 18 oxides and halides of Np and Pu in our tests, each left out of the fit of its elements' energies, it missed measured formation enthalpies by 0.04 eV per atom on average, but, partly against estimated enthalpies, it put some halides 0.05 to 0.27 too low."}, "notes": ["A learned potential took the relaxation's first steps, and DFT finished it. No distortion of lower symmetry was looked for, except any that an order of spins or orbitals brings, so the crystal may be unstable against one.", "The values with spin–orbit coupling rest on a further run, with no atom moved and the spins started along c. All the others leave it out.", "The hull is built from a list of measured and predicted phases of these elements, in the same method. Most of those were relaxed by a learned potential and then loosely by DFT, which in a few left the potential's cell as it was.", "The energies of the metals with a U, and of O₂, F₂ and Cl₂, each have a shift that is fitted to measured formation enthalpies.", "The density takes Pu's mass number as 244.", "A label such as O1 counts that element's sites, in the structure's order.", "The formation energy is relative to bcc Cs, fcc Sr (ferromagnetic in r²SCAN, unlike the real metal; the moments lower that metal by about 8 meV per Sr atom), Pu's fitted energy and O₂'s fitted energy.", "Our list of phases has no other structure of this formula, so none was compared.", "The moments on plutonium are the spins alone, without the orbital moment, which opposes the spin and is usually as large or larger. The real moments on plutonium, and their order, may be quite different, or they may vanish.", "Plutonium has no stable isotope, so this crystal is radioactive.", "Its gap is called direct or indirect in the zone of the magnetic cell, which is twice as large as the crystal's primitive cell and folds its bands.", "The formation energy isn't corrected for spin–orbit coupling.", "In our tests on NpO₂ and PuO₂, the gap in r²SCAN+U was 0.9 to 1.4 eV too narrow (against the measured gaps in McCleskey et al., J. Appl. Phys. 113, 013515, 2013).", "With spin–orbit coupling a gap in r²SCAN+U is usually too narrow, so it needn't be nearer the real one than the gap without.", "r²SCAN+U can choose the wrong magnetic order, or give one to a crystal that really has none."], "caution": "Some of these results are doubtful; see the notes after them.", "structure": {"cell": {"a": 4.364, "b": 6.471, "c": 11.604}, "sites": [["Cs", "2a", 0, 0, 0], ["Sr", "4j", 0.5, 0, 0.276], ["Pu", "2c", 0.5, 0.5, 0], ["O", "2d", 0.5, 0, 0.5], ["O", "8l", 0, 0.2155, 0.3619]], "relaxed_in": "r²SCAN+U (U = 1 eV on Pu)", "before_relaxation": {"source": "a calculated one from the Alexandria database", "space_group": "Immm", "cell": {"a": 4.375, "b": 6.521, "c": 11.697}, "sites": [["Cs", "2a", 0, 0, 0], ["Sr", "4j", 0.5, 0, 0.2765], ["Pu", "2c", 0.5, 0.5, 0], ["O", "2d", 0.5, 0, 0.5], ["O", "8l", 0, 0.2152, 0.3626]]}}, "values": {"formation_energy_eV_per_atom": -2.912, "energy_above_hull_meV_per_atom": 6, "band_gap_eV": 1.98, "gap_is_direct": false, "least_direct_gap_eV": 2.05, "density_g_per_cm3": 6.41, "volume_Å3_per_atom": 18.2, "magnetic_order": "antiferromagnetic", "kind_of_order_is_decided_in_this_method": true, "net_moment_μB_per_formula_unit": 0.0, "band_gap_with_spin_orbit_eV": 1.83, "dimensions_of_bonding": 3, "is_polar": false, "nearest_neighbours_Å": {"Pu–O": 2.12, "Sr–O": 2.44, "Cs–O": 3.24}, "neighbours": {"Cs": "10 O (2 at 3.24 and 8 at 3.27 Å)", "Sr": "7 O (2 at 2.44, 1 at 2.60 and 4 at 2.77 Å)", "Pu": "6 O (4 at 2.12 and 2 at 2.18 Å) [PuO₆ octahedron, angles 82 to 98°]", "O1": "2 Pu at 2.18 Å (180° apart), 2 Sr at 2.60 Å and 2 Cs at 3.24 Å", "O2": "1 Pu at 2.12 Å, 3 Sr (1 at 2.44 and 2 at 2.77 Å) and 2 Cs at 3.27 Å"}, "shortest_distances_of_other_pairs_Å": {"Sr–Pu": 3.39, "Cs–Sr": 3.87, "Cs–Pu": 3.9, "Sr–Sr": 3.95}, "lowest_mixture_of_other_formulas": [{"formula": "Sr2PuO4", "space_group": "Pbam", "share_of_atoms": 0.389, "formation_energy_eV_per_atom": -3.325, "structure_is_by_analogy": true}, {"formula": "Cs2PuO4", "space_group": "I4/mmm", "share_of_atoms": 0.389, "formation_energy_eV_per_atom": -2.437, "structure_is_from": "the Materials Project"}, {"formula": "SrO", "space_group": "Fm-3m", "share_of_atoms": 0.222, "formation_energy_eV_per_atom": -3.05, "structure_is_from": "the Materials Project"}], "energy_above_that_mixture_meV_per_atom": 6}, "notes_on_the_results": {"notes": ["Through its 7 O, Sr shares faces with 2 Pu, edges with 6 Sr, and corners with 1 Sr and 2 Pu. Through its 6 O, Pu shares faces with 4 Sr, and corners with 4 Sr and 2 Pu (Pu–O–Pu 180°). That count leaves out Cs.", "An order of the f orbitals strains the crystal by up to 0.6% and shifts atoms by up to 0.04 Å, which is averaged out in the structure that is given.", "Occupations of the f shells' natural orbitals, out of 1 for each spin, with U = 1 eV on Pu: Pu, majority 0.99 × 3, 0.37, 0.34, 0.24, 0.04 and minority 0.24, 0.21, 0.16, 0.09, 0.08, 0.07, 0.00. These 5f orbitals are found without spin–orbit coupling, which would mix them, so the real states are combinations of them.", "The electrons with a U may settle in several states, and this is the lowest that a search found in this cell. The orbitals with a U have less symmetry than the starting structure, and the atoms were free to follow."]}, "run_times": {"relaxation_and_ground_state": ["The learned potential PET-OMat, first guess at the structure, which DFT may not use (9 atoms): 8 s on 4 vCPUs (AMD EPYC).", "r²SCAN+U single point, 15 runs: from 12 s (9 atoms, 60 k-points, light settings) to 50 s (9 atoms, 60 k-points, spin-polarised) on 4 vCPUs (Intel Xeon), summing to 7.7 min.", "r²SCAN+U single point, 3 runs (spin-polarised): from 14 s (18 atoms, 36 k-points, light settings) to 28 s (9 atoms, 72 k-points) on 16 vCPUs (Intel Xeon), summing to 61 s.", "r²SCAN+U search for the lowest filling of the orbitals, 3 runs (spin-polarised, light settings): from 23 s (18 atoms, 8 k-points) to 1.9 min (9 atoms, 16 k-points) on 4 vCPUs (Intel Xeon), summing to 2.9 min.", "r²SCAN+U relaxation (9 atoms, 72 k-points, spin-polarised, 10 steps): 3.9 min on 4 vCPUs (Intel Xeon).", "r²SCAN+U relaxation, 5 runs (spin-polarised): from 34 s (9 atoms, 60 k-points, 4 steps) to 4.5 min (18 atoms, 144 k-points, 4 steps) on 16 vCPUs (Intel Xeon), summing to 7.8 min.", "r²SCAN+U single point with band energies, 3 runs (18 atoms, spin-polarised): from 24 s (3×3×3 k-mesh, bands at 14 k-points) to 94 s (144 k-points, bands at 124 k-points) on 16 vCPUs (Intel Xeon), summing to 3.0 min.", "r²SCAN+U+SOC single point with band energies, 2 runs (18 atoms, 3×3×3 k-mesh): 4.3 min (bands at 14 k-points) and 18 min (with a search for the band edges over many further k-points) on 16 vCPUs (Intel Xeon).", "Together these used 10 vCPU-hours."]}}